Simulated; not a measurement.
{"formula": "W2CoIr9", "space_group": "P4/mmm", "property": "electric field gradients and quadrupole couplings", "method": {"name": "r²SCAN", "program": "our DFT code", "known_error": "In our tests on 74 crystals, none a known magnet or with a U, 83 quadrupole couplings lay typically 10% from the measured ones, but small ones can be far off, and in four salts with nearly degenerate d orbitals Fe's Mössbauer splittings were mostly 1.6 to 3 times too large."}, "notes": ["The gradients are for atoms at rest. Vzz is the tensor's principal value of largest size. A coupling is the size of eQVzz/h, for the isotope's tabulated quadrupole moment Q (Stone, IAEA, INDC(NDS)-0833, 2021). A site's number counts its element's sites in the structure's order. The gradients are calculated with harder PAW data than usual, which can change the gradients at elements other than Ir by about a tenth.", "Spin–orbit coupling is left out, which can move the gradients at and beside W and Ir. In our tests it moved some heavy elements' by next to nothing, and Bi's in Bi₂Se₃ by over half.", "The remaining notes are on the crystal's structure and ground state.", "r²SCAN puts the magnetic metals Cr, Fe and Co too low in energy beside many of their compounds, so one that has been made can seem unstable, most of all where that element is among its competing phases.", "r²SCAN can give a metal moments that are too large, or that the real one lacks, and can choose the wrong order."], "caution": "Some of these results are doubtful; see the notes after them.", "structure": {"cell": {"a": 3.853, "c": 11.514}, "sites": [["W", "2g", 0, 0, 0.3258], ["Co", "1a", 0, 0, 0], ["Ir", "1c", 0.5, 0.5, 0], ["Ir", "2e", 0, 0.5, 0.5], ["Ir", "2h", 0.5, 0.5, 0.3338], ["Ir", "4i", 0, 0.5, 0.1679]], "relaxed_in": "r²SCAN", "starting_structure": "a calculated one from the Alexandria database"}, "values": {"sites": {"W": {"Vzz_1e21_V_per_m2": 1.02, "asymmetry": 0.23}, "Co": {"Vzz_1e21_V_per_m2": 5.73, "asymmetry": 0.31, "isotope": "59Co", "quadrupole_coupling_size_MHz": 58.2, "highest_NQR_line_MHz": 12.4}}}, "ground_state": {"method": "r²SCAN", "program": "our DFT code", "energy_above_hull_meV_per_atom": 12, "magnetic_order": "antiferromagnetic"}, "notes_on_the_results": {"notes": ["At Ir2, a coarser mesh of k-points changes the gradient by 13%.", "At Ir3, a coarser mesh of k-points changes the gradient by 13%.", "By Löwdin's projections, Ir1's d orbitals hold 7.95 electrons, and dxy + dx²−y² − (dxz + dyz)/2 − dz² is +0.03, with z along the axis of Vzz; Ir2's d orbitals hold 7.89 electrons, and dxy + dx²−y² − (dxz + dyz)/2 − dz² is +0.01, with z along the axis of Vzz; Ir4's d orbitals hold 7.89 electrons, and dxy + dx²−y² − (dxz + dyz)/2 − dz² is +0.02, with z along the axis of Vzz. These counts move charge from anions to cations, so they compare only between sites with like neighbours, and to about 0.03 electron. A positive imbalance makes Vzz more positive, but uneven p orbitals, which aren't counted, often outweigh it.", "The gradient at Ir1, Ir2, Ir3 and Ir4 is less sure than the known error says. In our repeats of gradients over 0.3 × 10²¹ V/m² that passed our other checks, our DFT code's and VASP's sizes differed by over a quarter at 17 of 48 sites of Ni and 12 of 44 of Ir, against 4% of all others.", "At W and Co, a coarser mesh of k-points may change the gradient by up to a quarter, or by 0.04 × 10²¹ V/m² where it is small.", "The gradients are those of the magnetic state, whose order, uneven filling of the orbitals or slight distortion can give a site a gradient or an asymmetry that the structure's symmetry forbids. Where it makes a site's atoms differ, the largest is given. Vzz runs from −2.83 to −2.74 at Ir2 and from −4.81 to −4.45 at Ir4. An NQR line leaves out the hyperfine field of that order, which would split it."]}, "run_times": {"this_property": ["Our DFT code, r²SCAN single point with electric field gradients, 2 runs (24 atoms, spin-polarised, 800 eV cutoff): 21 min (270 k-points) and 35 min (528 k-points) on 32 vCPUs (Intel Xeon).", "Our DFT code, r²SCAN single point (24 atoms, 270 k-points, spin-polarised): 11 min on 32 vCPUs (Intel Xeon).", "Together these used 36 vCPU-hours."]}}